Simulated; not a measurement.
{"formula": "CsGeCl3", "space_group": "R3m", "property": "relaxed structure and ground state", "method": {"name": "SCAN", "program": "VASP 6.6.1", "in_general": "The crystal is relaxed with density functional theory in VASP, a plane-wave PAW code, using SCAN, a meta-GGA functional, with spin. DFT starts from a learned potential's guess (PET-MAD or PET-OMat) where that lies near the starting structure, and from the starting structure too where the guess goes far. A few collinear magnetic orders are tried wherever a moment survives, and the relaxation keeps the starting symmetry unless such an order lowers it. All this is at 0 K, for perfectly ordered crystals, without zero-point energy, spin–orbit coupling, a Hubbard U or long-range dispersion forces. VASP gives the energies, forces and stresses, and our own optimiser moves the atoms and the cell, with the stress corrected for the finite cutoff."}, "values": {"volume_Å3_per_atom": 31.59, "density_g_per_cm3": 3.28, "formation_energy_eV_per_atom": -1.55, "band_gap_eV": 2.09, "least_direct_gap_eV": 2.09, "magnetic_order": "none"}, "structure": {"cell": {"a": 7.623, "c": 9.414}, "sites": [["Cs", "3a", 0, 0, 0], ["Ge", "3a", 0, 0, 0.4848], ["Cl", "9b", 0.153, 0.847, 0.3492]], "relaxed_in": "SCAN", "starting_structure": "a calculated one from the Materials Project", "before_relaxation": {"space_group": "R3m", "cell": {"a": 7.694, "c": 9.535}, "sites": [["Cs", "3a", 0, 0, 0], ["Ge", "3a", 0, 0, 0.4829], ["Cl", "9b", 0.1506, 0.8494, 0.351]]}}, "notes_on_the_results": {"notes": ["Relaxed CsGeCl₃: space group R3m, 5 atoms in the primitive cell, 31.59 Å³ per atom, 3.28 g/cm³", "Neighbours: Cs has 12 Cl (9 at 3.82 and 3 at 3.86 Å) [CsCl₁₂ cuboctahedron]. Ge has 6 Cl (3 at 2.39 and 3 at 3.02 Å) [GeCl₃ trigonal pyramid]. Cl has 2 Ge at 2.39 and 3.02 Å (174° apart) and 4 Cs (3 at 3.82 and 1 at 3.86 Å).", "Formation energy: −1.550 eV per atom, from bcc Cs (space group Im-3m), Ge (space group Fd-3m) and Cl₂ molecules.", "Magnetism: no moments survive from a start with parallel spins.", "Band gap (SCAN): 2.09 eV, direct, at the zone-boundary point k = (0, 0, 1.5). Here k is in the reciprocal axes of the conventional cell."]}, "run_times": {"this_calculation": ["VASP, SCAN single point, 2 runs (5 atoms): 82 s (32 k-points, spin-polarised, light settings) and 2.6 min (128 k-points) on 4 vCPUs (AMD EPYC).", "The learned potential PET-OMat, finite-difference Hessian to precondition DFT's relaxation (5 atoms): 8 s on 4 vCPUs (Intel Xeon).", "VASP, SCAN relaxation (5 atoms, 32 k-points, 3 steps): 3.1 min on 16 vCPUs (AMD EPYC).", "VASP, SCAN single point with band energies (5 atoms, 54 k-points, bands at 86 k-points): 6.5 min on 4 vCPUs (AMD EPYC).", "Together these used 91 vCPU-minutes."]}}